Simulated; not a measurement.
{"formula": "MgV6O15", "space_group": "Cm", "property": "surface energy and work function", "of": {"face": "(0 1 0)", "termination": "MgV6O15, with MgV6O15 at 1.81 Å beneath it as cut"}, "method": {"name": "r²SCAN on a slab", "program": "dft", "known_error": "In our r²SCAN tests on four faces of Fe and Ni, work functions were 0.25 to 1.0 eV too low, and Fe's mean surface energy matched measurement; other magnets' are untested."}, "notes": ["The slab was started in the crystal's magnetic order, and no other was tried at the face.", "The surface stress is rough: in our test on one face of a metal, it went from 0.8 to 1.9 N/m with the mesh and the thickness.", "The moments are sizes, for each element's outermost atoms, however deep those lie. Each is within a sphere whose radius is about 0.4 of its atom's shortest bond, so a change in that bond at the face changes the value by that alone.", "The cut breaks 8.1 V–O (1.85 to 1.92 Å) and 1.4 Mg–O (2.01 Å) bonds per nm², for the two new faces together.", "The slab's atoms weren't shaken in DFT, so any distortion that orders the orbitals at the face may have been missed. In our tests with a U on six faces whose ions have a choice of orbitals, shaking lowered two surface energies, by 12 and 23%.", "The slab is bare and stoichiometric. A learned potential (PET-OMat) chose its cut and starting positions, from which r²SCAN relaxed it, with its middle held. A reconstruction may have been missed, and no other thickness was tried.", "The remaining notes are on the crystal's structure and ground state.", "Without a U, r²SCAN can turn an insulating oxide or halide with moments into a metal.", "r²SCAN can give a metal moments that are too large, or that the real one lacks, and can choose the wrong order."], "caution": "Some of these results are doubtful; see the notes after them.", "structure": {"cell": {"a": 15.213, "b": 3.617, "c": 10.192, "beta": 107.85}, "sites": [["Mg", "2a", -0.0043, 0, 0.0029], ["V", "2a", 0.089, 0, 0.5738], ["V", "2a", 0.1473, 0, 0.2724], ["V", "2a", 0.3033, 0, 0.5558], ["V", "2a", 0.5372, 0, 0.7764], ["V", "2a", 0.7192, 0, 0.0878], ["V", "2a", 0.7627, 0, 0.7814], ["O", "2a", 0.0357, 0, 0.204], ["O", "2a", 0.058, 0, 0.7595], ["O", "2a", 0.1631, 0, 0.4619], ["O", "2a", 0.1798, 0, 0.0969], ["O", "2a", 0.241, 0, 0.7356], ["O", "2a", 0.3156, 0, 0.4072], ["O", "2a", 0.4269, 0, 0.6749], ["O", "2a", 0.5275, 0, 0.9429], ["O", "2a", 0.6092, 0, 0.6368], ["O", "2a", 0.6802, 0, 0.2563], ["O", "2a", 0.6929, 0, 0.9024], ["O", "2a", 0.7917, 0, 0.6032], ["O", "2a", 0.8271, 0, 0.1407], ["O", "2a", 0.866, 0, 0.8899], ["O", "2a", 0.9898, 0, 0.4681]], "relaxed_in": "r²SCAN", "starting_structure": "a calculated one from the Materials Project", "slab": {"atoms": 132, "thickness_A": 10.9, "surface_cell": {"a": 10.19, "b": 15.21, "gamma": 72.2}}}, "values": {"surface_energy_J_per_m2": 0.67, "work_function_eV": null, "tensile_surface_stress_averaged_over_directions_N_per_m": 1.3, "outer_atoms_move_out_from_slab_middle_A": {"O": {"least": -0.59, "greatest": 1.15}, "V": {"least": -0.16, "greatest": 0.09}, "Mg": -0.11}, "moment_within_spheres_of_topmost_atoms_μB": {"V": {"least": 0.04, "greatest": 0.65}}, "their_moment_within_spheres_in_the_crystal_μB": {"V": {"least": 0.12, "greatest": 0.47}}}, "ground_state": {"method": "r²SCAN", "program": "dft", "energy_above_hull_meV_per_atom": 52, "magnetic_order": "ferromagnetic", "kind_of_order_is_decided_in_this_method": false}, "notes_on_the_results": {"notes": ["The crystal has next to no gap, but the slab has one of 0.43 eV, and its Fermi level is taken at the middle of that. So its levels are unreliable, and aren't given as values.", "By its gap, even the slab's middle seems to have lost the crystal's carriers. So the surface energy and stress may depend on the slab's thickness, and needn't be a thick crystal's.", "Relaxing forms new V–O bonds of 1.78 Å in place of severed ones.", "It moves O atoms by up to 1.5 Å, so the values are of a face that has rearranged, and may no longer end as it was cut.", "In r²SCAN+U (U = 1 eV on V) the crystal is a metal. Here it's relaxed and cut without the U, which our slabs keep only for closed shells, or for magnets with a clear gap. The slab's d or f electrons may still have settled in other orbitals than the crystal's, which isn't checked directly.", "The remaining notes are on the crystal's structure and ground state.", "The magnetic order is undecided, since the lowest states are too close to rank with confidence.", "The ground state's Fermi level lies about 0.9 eV above a gap of about 1.3 eV, with 2 electrons between them for every 22 atoms."]}, "run_times": {"this_property": ["The learned potential PET-OMat, first guess at the structure, which DFT may not use (22 atoms): 11 s on 4 vCPUs (AMD EPYC).", "The learned potential PET-OMat, screening and relaxations of candidate slabs, 5 runs: from 10 s (at most 96 atoms) to 8.1 min (at most 96 atoms, 12 faces) on 16 vCPUs, summing to 18 min.", "r²SCAN relaxation in a fixed cell, 4 runs (spin-polarised, cell with vacuum): from 3.2 min (44 atoms, 40 k-points, 7 steps) to 34 min (132 atoms, 12 k-points, 35 steps) on 16 vCPUs (AMD EPYC), summing to 52 min.", "r²SCAN single point, 8 runs (spin-polarised): from 2.7 min (44 atoms, 90 k-points, cell with vacuum) to 7.7 min (132 atoms, 24 k-points, cell with vacuum) on 16 vCPUs, summing to 40 min.", "r²SCAN single point with band energies (132 atoms, 24 k-points, bands at 14 k-points, spin-polarised, cell with vacuum): 13 min on 16 vCPUs (AMD EPYC).", "Together these used 33 vCPU-hours.", "These runs were for 4 cuts of its faces together."]}}